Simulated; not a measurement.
{"formula": "Sr3Cr2O8", "space_group": "C2", "property": "the electronic and static permittivities, Born charges and optical vibrations at Γ", "method": {"name": "the dielectric response, starting from the crystal as relaxed in HSE06", "program": "our DFT code", "as_run": ["Our DFT code calculated the response to a field and the vibrations at Γ by perturbation theory in HSE06, for the relaxed crystal, in its magnetic order. The force constants come from a coarser k-mesh than usual, on which soft polar vibrations come out too soft."], "in_general": "Perturbation theory gives the electronic permittivity and, except in most magnets, the Born charges. Where it can't take the ground state's functional, another stands in. Harmonic vibrations give the ions' part. Against measurements, r²SCAN's electronic permittivity was typically 5% off (HSE06's 2%), at worst 31% high or 66% low, and the top frequency 3%. Across 120 crystals, r²SCAN's static permittivity was typically 4% off below 20, and 21% above. Our DFT code gives the electrons' response and force constants. A repeat uses VASP. Our own scripts take slopes where runs give only forces or Berry phases, impose symmetry and sum rules, find the modes, and apply Gonze and Lee's formulas."}, "notes": ["Our DFT code calculated the response to a field and the vibrations at Γ by perturbation theory in HSE06, for the relaxed crystal, in its magnetic order. The force constants come from a coarser k-mesh than usual, on which soft polar vibrations come out too soft."], "caution": "Some of these results are doubtful; see the notes after them.", "values": {"electronic_permittivity": null, "static_permittivity": null, "refractive_index": null, "birefringence": null, "lowest_optical_vibration_at_Γ_in_cm⁻¹": null, "highest_vibration_at_Γ_without_the_longitudinal_shift_in_cm⁻¹": null, "highest_vibration_at_Γ_with_the_longitudinal_shift_in_cm⁻¹": null}, "structure": {"cell": {"a": 9.674, "b": 5.58, "c": 7.421, "beta": 115.58}, "sites": [["Sr", "2a", 0, 0, 0], ["Sr", "4c", 0.2028, 0.9611, 0.6094], ["Cr", "4c", 0.0942, 0.4632, 0.7829], ["O", "4c", 0.0115, 0.7147, 0.296], ["O", "4c", 0.021, 0.2225, 0.312], ["O", "4c", 0.1746, 0.4212, 0.0288], ["O", "4c", 0.2303, 0.4671, 0.6972]], "relaxed_in": "HSE06", "starting_structure": "a measured one from the Crystallography Open Database"}, "notes_on_the_results": {"notes": ["This tool's values are printed only as calculated, and are too unsure to count as results. It has a soft vibration that may be polar, which may need a finer k-mesh than is used for a cell of this size.", "Electronic permittivity ε∞, with the ions held: 3.61 along b, and from 3.61 to 3.67 in the plane of a and c, with a mean of 3.63. Well below the gap and above the vibrations, the mean gives a refractive index of 1.904, and the birefringence is 0.016.", "Born charges in e, as means over directions, with their range over an element's sites: Sr +2.56 to +2.90, Cr +3.63, O −2.00 to −1.87.", "The static permittivity is too unsure to count as a result. A vibration at Γ is imaginary, at 50i cm⁻¹, so in HSE06 the crystal would distort, unless zero-point motion or heat holds it. The ions' response holds only at a minimum. Moving the atoms along the vibration at 50i cm⁻¹ would lower the space group to P1. From the electrons and the real vibrations alone, the static permittivity would be 25.9 along b, and from 10.9 to 52.3 in the plane of a and c, with a mean of 29.7.", "Optical vibrations at Γ, without the longitudinal shift, run from 50i to 913 cm⁻¹, and number 36. The lowest one's kinetic energy is 100% O, and the highest one's 87% O and 13% Cr. With the field that a long polar wave brings, the highest frequency in any direction is 979 cm⁻¹, and that vibration's kinetic energy is 74% O and 25% Cr.", "By site, the lowest vibration's kinetic energy is 38% O2, 31% O4 and 30% O1."], "on_the_method": {"caveats": ["This tool's values are printed only as calculated, and are too unsure to count as results. It has a soft vibration that may be polar, which may need a finer k-mesh than is used for a cell of this size.", "The static permittivity is too unsure to count as a result. A vibration at Γ is imaginary, at 50i cm⁻¹, so in HSE06 the crystal would distort, unless zero-point motion or heat holds it."]}}, "run_times": {"this_calculation": ["Our DFT code, HSE06 DFPT Γ-point phonons with their ground state (13 atoms, 3×3×3 k-mesh, spin-polarised): 1.8 h on 16 vCPUs (AMD EPYC).", "Our DFT code, HSE06 single point (13 atoms, 48 k-points, spin-polarised): 1.8 min on 16 vCPUs (AMD EPYC).", "Our DFT code, HSE06 DFPT permittivity and Born charges with their ground state (13 atoms, 48 k-points, spin-polarised): 17 min on 32 vCPUs (Intel Xeon).", "Together these used 37 vCPU-hours."]}}